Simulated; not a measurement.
{"material": "HfO2 with Ca on 6.25% of the cation sites and compensating vacancies on 3.12% of the O sites, as a (111) film at +2% biaxial strain", "series": ["HfO2 with n Ca on cation sites and n anion vacancies, in a cell of 32 formula units, as a (111) film at +2% strain: the number n changes", "Fluorite oxides with 2 Ca on cation sites and 2 anion vacancies, in a cell of 32 formula units, as a (111) film at +2% strain: the host changes", "HfO2 with 2 X on cation sites and 2 anion vacancies, in a cell of 32 formula units, as a (111) film at +2% strain: the element X changes", "HfO2 with 2 Ca on cation sites and 2 anion vacancies, in a cell of 32 formula units, as a (111) film: the strain changes"], "method": "Plane-wave PAW DFT in our DFT code, with static nuclei, in a neutral periodic cell of 32 formula units, Hf30Ca2O62. Structures were searched with the learned potential PET-MAD, which also proposed the steps, and relaxed on r²SCAN+rVV10's forces at the k-point (¼, ¼, ¼). Values in r²SCAN, PBEsol and LDA are each relaxed again in that functional, on its own lattice, and HSE06's are single points on the r²SCAN+rVV10 structures. Energies, gaps and charges are taken on four k-points that include Γ, after a search for lower electronic states, which also tries spin in the main method, and in the others if the gap is narrow. A gap is between the last filled and the first empty level there, a defect's included. The smooth cutoff is centred at 570 eV, or 510 eV in HSE06. The film is a bulk cell with no surfaces, whose plane is held at this strain from the same composition's stress-free polar phase (positive is tensile). It can stretch and shear out of that plane. The polar phase's long axis is a, its polar and spacer layers alternate along b, and its polar axis is c. Space groups are those of the pure oxides. Each phase was tested for a plateau by relaxing its atoms further, towards 0.001 eV/Å, and then its cell if they moved, and any fall of over 0.5 meV per formula unit was kept. The cations are in one fixed quasi-random arrangement. Coordinations are Hoppe's effective ones, with their weighted bond lengths. PET-MAD tried each compensating vacancy or guest anion on each site in turn, separately in each stress-free phase. With several such vacancies that reaches only a few of their arrangements, so a phase's lowest one may lie several to tens of meV per formula unit under the one that is given. The search for the tetragonal phase leans against forms in which Hf and Zr lose their eighth bond, and of two searches for a sevenfold phase, one that keeps it whole is preferred to one that half collapses. Each rival phase is clamped to the same plane, in the lowest of the orientations that fit it best. The polar phase has the film's named orientation, and is listed again in its own lowest one, which is the fair match for its rivals. Lattices are in the first one's axes. The orientations that are tried follow the pure phase's shape and symmetry, so with dopants or vacancies an untried one can lie lower. The other methods keep the main one's orientations, which needn't be their lowest, as the functionals differ in how far they favour a denser one. A phase that wasn't found may last in an orientation that fits less well. Two cells' levels are lined up by the mean electrostatic potential at their O atoms. There is no vibrational, surface or interface energy.", "known_errors": ["The checks against measurements give mean differences, for r²SCAN+rVV10 unless another method is named. Our marks were set beforehand. A value's is in brackets, and changes between compositions or stresses have to be within 50% of their size, with 80% going the right way.", "The polar phase's lattice constants, against measured ones of HfO2 with Ce, Y or Zr and of ZrO2: 0.6% off on 16 values (mark 1%). This met our marks.", "The HSE06 gap, against a film of Hf0.5Zr0.5O2: 6% too high on 1 value (mark 10%). This met our marks.", "The tetragonal phase's energy over the monoclinic's at 0 K, against the heats of that change in hot HfO2 and ZrO2: 28% too high on 2 values (mark 30%); the change is 98% off. This missed our marks.", "Whether the dopants with which one lab found a high remanent polarisation (Y, La, Sr, Ba, Nd, Sm and Er) favour polar over monoclinic HfO2, at 6.25%, more than those with a low one (Al, Ga, In, Mg, Co and Ni): 42 of 42 pairs go the right way. This met our marks. The order within either group wasn't tested.", "Which way HfO2's phases move with more Y, Sr, Ba, Mg or Ce, against experiment: 5 of 6 go the right way. This met our marks. The wrong one is Mg's.", "Other dopants weren't checked, nor the effects of vacancies or strain.", "VASP's r²SCAN+rVV10 differs by 6% on 23 energies (of 36 meV per formula unit on average).", "In undoped crystals, on 33 energies (of 47 meV per formula unit on average), the differences from the RPA are 6% for r²SCAN+rVV10, 33% for r²SCAN, 13% for PBEsol, 35% for LDA and 50% for HSE06.", "A doped cell's stress-free phases are searched twice, the second time harder. So a lower form may remain.", "Another quasi-random arrangement of the dopants changed 84 energies between phases by 24% on average, and 28 meV per formula unit at most."], "doubts": ["Some of these results are doubtful; see the notes after them."], "phases": {"polar orthorhombic (Pca2₁)": {"search": "PET-MAD relaxed 17 starts, of which 17 kept this phase, and r²SCAN+rVV10 refined 1.", "lowest_sites_found": [{"what": "anion vacancy", "bonded_sites": ["Ca", "Hf", "Hf"], "nearest_dopant_A": 2.0, "nearest_vacancy_A": 7.1}, {"what": "anion vacancy", "bonded_sites": ["Ca", "Hf", "Hf"], "nearest_dopant_A": 2.0, "nearest_vacancy_A": 7.1}]}, "monoclinic (P2₁/c)": {"search": "PET-MAD relaxed 19 starts, of which 19 kept this phase, and r²SCAN+rVV10 refined 3.", "lowest_sites_found": [{"what": "anion vacancy", "bonded_sites": ["Ca", "Hf", "Hf"], "nearest_dopant_A": 2.0, "nearest_vacancy_A": 4.7}, {"what": "anion vacancy", "bonded_sites": ["Ca", "Hf", "Hf"], "nearest_dopant_A": 2.1, "nearest_vacancy_A": 4.7}]}, "antipolar orthorhombic (Pbca)": {"search": "PET-MAD relaxed 22 starts, of which 22 kept this phase, and r²SCAN+rVV10 refined 4.", "lowest_sites_found": [{"what": "anion vacancy", "bonded_sites": ["Ca", "Hf", "Hf"], "nearest_dopant_A": 2.0, "nearest_vacancy_A": 6.7}, {"what": "anion vacancy", "bonded_sites": ["Ca", "Hf", "Hf"], "nearest_dopant_A": 2.0, "nearest_vacancy_A": 6.7}]}, "tetragonal (P4₂/nmc)": {"search": "PET-MAD relaxed 27 starts, of which 26 kept this phase, and r²SCAN+rVV10 refined 4.", "lowest_sites_found": [{"what": "anion vacancy", "bonded_sites": ["Hf", "Hf", "Hf", "Hf"], "nearest_dopant_A": 4.3, "nearest_vacancy_A": 5.8}, {"what": "anion vacancy", "bonded_sites": ["Ca", "Hf", "Hf", "Hf"], "nearest_dopant_A": 2.1, "nearest_vacancy_A": 5.8}]}, "best-oriented polar": {"search": "PET-MAD relaxed 21 starts, of which 21 kept this phase, and r²SCAN+rVV10 refined 3."}, "non-polar orthorhombic (Pbcn)": {"not_found": "It wasn't found without stress, so it wasn't tried as a film."}}, "notes_on_the_results": {"doubts": ["The cell that is listed as tetragonal is so only on average. It has distorted with the cell's own period, and only 22% of the Hf and Zr that could have eight bonds keep them. An undistorted tetragonal phase would lie higher."]}, "run_times": ["one phase's search with PET-MAD, and its r²SCAN+rVV10 relaxations in our DFT code, 5 runs (94 atoms): 1,249 to 2,254 s each on 4 vCPUs (AMD EPYC).", "one phase's search with PET-MAD, and its r²SCAN+rVV10 relaxations in our DFT code, 5 runs (94 atoms): 1,727 to 3,392 s each on 8 vCPUs (AMD EPYC).", "tighter r²SCAN+rVV10 relaxations of the phases in our DFT code, 6 runs (94 atoms): 60 to 148 s each on 8 vCPUs (AMD EPYC 9755, Intel Xeon).", "one phase's r²SCAN+rVV10 relaxations in our DFT code as a clamped film, with starts and steps from PET-MAD, 5 runs (94 atoms): 220 to 563 s each on 8 vCPUs (AMD EPYC 9755, Intel Xeon).", "r²SCAN+rVV10 single points in our DFT code, with a search for lower electronic states and Bader charges (94 atoms): 2,627 s on 8 vCPUs (AMD EPYC 9755).", "the phases, bands and saddle relaxed again in r²SCAN, in our DFT code, with steps from PET-MAD (94 atoms): 2,048 s on 8 vCPUs (AMD EPYC 9755).", "tighter r²SCAN relaxations of the phases in our DFT code (94 atoms): 341 s on 8 vCPUs (AMD EPYC 9755).", "r²SCAN single points in our DFT code, with a search for lower electronic states (94 atoms): 1,070 s on 8 vCPUs (AMD EPYC 9755).", "the phases, bands and saddle relaxed again in PBEsol, in our DFT code, with steps from PET-MAD (94 atoms): 1,481 s on 8 vCPUs (AMD EPYC 9755).", "tighter PBEsol relaxations of the phases in our DFT code (94 atoms): 331 s on 8 vCPUs (AMD EPYC 9755).", "PBEsol single points in our DFT code, with a search for lower electronic states (94 atoms): 264 s on 8 vCPUs (AMD EPYC 9755).", "the phases, bands and saddle relaxed again in LDA, in our DFT code, with steps from PET-MAD (94 atoms): 2,236 s on 8 vCPUs (AMD EPYC 9755).", "tighter LDA relaxations of the phases in our DFT code (94 atoms): 346 s on 8 vCPUs (AMD EPYC 9755).", "LDA single points in our DFT code, with a search for lower electronic states (94 atoms): 252 s on 8 vCPUs (AMD EPYC 9755).", "HSE06 single points in our DFT code, with a search for lower electronic states (94 atoms): 77 s on one H100."]}